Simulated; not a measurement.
{"formula": "Cr3Al", "space_group": "Fm-3m", "property": "relaxed structure and formation energy", "method": {"name": "r²SCAN", "program": "dft", "known_error": "On alloys and other crystals with few anions or none in our tests, it missed measured formation enthalpies by 0.05 eV per atom and volumes by 1.5% on average. Its competing phases and elements may have used any of our builds. Put on one zero, their energies agreed within 0.13 meV per atom in nine of ten, but about one magnetic run in fifty ended in another state."}, "notes": ["A learned potential took the relaxation's first steps, and DFT finished it. No distortion of lower symmetry was looked for, except any that an order of spins or orbitals brings, so the crystal may be unstable against one.", "The hull is built from a list of measured and predicted phases of these elements, in the same method. Most of those were relaxed by a learned potential and then loosely by DFT, which in a few left the potential's cell as it was.", "In our tests the cohesive energies of 22 transition metals missed by 0.4 eV per atom on average, and a compound carries its elements' errors in proportion.", "A label such as Cr1 counts that element's sites, in the structure's order.", "The formation energy is relative to antiferromagnetic bcc Cr and fcc Al.", "r²SCAN puts the magnetic metals Cr, Fe and Co too low in energy beside many of their compounds, so one that has been made can seem unstable, most of all where that element is among its competing phases. In our tests, the formation energies of CoSb, Co₂P, Zr₂Co, HfCo₂, FeGe, FeSi and Cr₃Si lay about 0.1 to 0.2 eV per atom above measured ones, but those of Pt's alloys with Cr or Fe (CrPt₃, FePt, FePt₃ and Fe₃Pt) lay about as far below.", "r²SCAN can choose the wrong magnetic order, or give one to a crystal that really has none."], "caution": "Some of these results are doubtful; see the notes after them.", "structure": {"cell": {"a": 6.003}, "sites": [["Cr", "4a", 0, 0, 0], ["Cr", "8c", 0.25, 0.25, 0.25], ["Al", "4b", 0.5, 0.5, 0.5]], "relaxed_in": "r²SCAN", "before_relaxation": {"source": "a calculated one from the Open Quantum Materials Database", "space_group": "Fm-3m", "cell": {"a": 5.907}, "sites": [["Cr", "4a", 0, 0, 0], ["Cr", "8c", 0.25, 0.25, 0.25], ["Al", "4b", 0.5, 0.5, 0.5]]}}, "values": {"formation_energy_eV_per_atom": -0.11, "energy_above_hull_meV_per_atom": 23, "cohesive_energy_eV_per_atom": 3.62, "band_gap_eV": 0.14, "gap_is_direct": false, "least_direct_gap_eV": 0.38, "density_g_per_cm3": 5.62, "volume_Å3_per_atom": 13.52, "magnetic_order": "ferrimagnetic", "kind_of_order_is_decided_in_this_method": true, "net_moment_μB_per_formula_unit": 3.0, "dimensions_of_bonding": 3, "is_polar": false, "nearest_neighbours_Å": {"Cr–Al": 2.6, "Cr–Cr": 2.6}, "neighbours": {"Cr1": "8 Cr at 2.60 Å and 6 Al at 3.00 Å", "Cr2": "10 Cr (4 at 2.60 and 6 at 3.00 Å) and 4 Al at 2.60 Å", "Al": "14 Cr (8 at 2.60 and 6 at 3.00 Å)"}, "lowest_mixture_of_other_formulas": [{"formula": "Cr4Al", "space_group": "I4/m", "share_of_atoms": 0.833, "formation_energy_eV_per_atom": -0.113, "structure_is_from": "Alexandria"}, {"formula": "CrAl", "space_group": "Pm-3m", "share_of_atoms": 0.167, "formation_energy_eV_per_atom": -0.232, "structure_is_by_analogy": true}], "energy_above_that_mixture_meV_per_atom": 23}, "notes_on_the_results": {"notes": ["Another structure of this formula, one built by analogy in space group Pm-3n, lies 119 meV per atom above the crystal.", "The band gap runs from the top of the valence bands at Γ in the majority spin to the bottom of the conduction bands at X in the other. The least direct gap within one spin lies at Γ.", "Calculated moments can open a gap as narrow as this crystal's in one that is really a metal, as r²SCAN's do in TaSe₂, though a real gap may also be wider."]}, "run_times": {"relaxation_and_ground_state": ["The learned potential PET-OMat, first guess at the structure, which DFT may not use (4 atoms): 7 s on 4 vCPUs (AMD EPYC).", "r²SCAN single point (4 atoms, 6×6×6 k-mesh, spin-polarised): 14 s on 4 vCPUs (Intel Xeon).", "r²SCAN relaxation (4 atoms, 9×9×9 k-mesh, spin-polarised, 7 steps): 13 s on 4 vCPUs (Intel Xeon).", "r²SCAN relaxation (8 atoms, 392 k-points, spin-polarised, 7 steps): 16 s on 16 vCPUs (Intel Xeon).", "r²SCAN single point, 12 runs: from 6 s (4 atoms, 7×7×7 k-mesh, spin-polarised, light settings) to 22 s (8 atoms, 216 k-points, spin-polarised, light settings) on 4 vCPUs (Intel Xeon), summing to 2.4 min.", "r²SCAN single point (8 atoms, 864 k-points, spin-polarised): 12 s on 16 vCPUs (Intel Xeon).", "r²SCAN single point with band energies, 3 runs (4 atoms, 9×9×9 k-mesh, spin-polarised): from 8 s (bands at 13 k-points) to 17 s (bands at 99 k-points) on 4 vCPUs (Intel Xeon), summing to 39 s.", "Together these used 22 vCPU-minutes."]}}